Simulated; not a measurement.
{"formula": "Ce5Sn3", "space_group": "I4/mcm", "property": "a calculation that gave no result", "of": {"calculation": "a solute", "settings": {"element": "Te", "on": "any", "vacancy": false}}, "method": {"name": "a solute, for the crystal as relaxed in r²SCAN", "program": "dft"}, "notes": ["The remaining notes are on the crystal's structure and ground state.", "r²SCAN leaves the 4f electron of trivalent Ce at the Fermi level, which can make an insulator a metal. A partly filled 4f shell has several states in r²SCAN, and a calculation can end in one that is up to 0.1 eV per atom above the lowest.", "r²SCAN can give a metal moments that are too large, or that the real one lacks, and can choose the wrong order."], "structure": {"cell": {"a": 12.676, "c": 6.228}, "sites": [["Ce", "4b", 0, 0.5, 0.25], ["Ce", "16k", 0.084, 0.2184, 0], ["Sn", "4a", 0, 0, 0.25], ["Sn", "8h", 0.1596, 0.6596, 0]], "relaxed_in": "r²SCAN", "starting_structure": "a measured one from the Crystallography Open Database"}, "ground_state": {"method": "r²SCAN", "program": "dft", "energy_above_hull_meV_per_atom": 0, "magnetic_order": "ferromagnetic"}, "notes_on_the_results": {"notes": ["It was stopped before it finished."]}, "run_times": {"this_calculation": ["Choice of a supercell: 2 s on 16 vCPUs (AMD EPYC).", "r²SCAN single point, 3 runs (16 atoms, 375 k-points, spin-polarised): 3.8 to 9.4 min each on 16 vCPUs, summing to 23 min.", "r²SCAN relaxation in a fixed cell, with its SCF unconverged, 6 runs (48 atoms, 16 k-points, spin-polarised): from 16 min to 64 min on 16 vCPUs, summing to 3.5 h.", "r²SCAN relaxation in a fixed cell, 4 runs (48 atoms, 16 k-points, spin-polarised): from 3.8 h (6 steps) to 4.3 h (4 steps) on 32 vCPUs (Intel Xeon), summing to 16 h.", "r²SCAN relaxation in a fixed cell, unfinished, 2 runs (48 atoms, 16 k-points, spin-polarised): 5.0 h each on 32 vCPUs (Intel Xeon).", "r²SCAN single point, with its SCF unconverged, 2 runs (48 atoms, 5×5×5 k-mesh, spin-polarised): 2.1 to 3.1 h each on 16 vCPUs.", "r²SCAN single point, out of memory, 2 runs (48 atoms, 5×5×5 k-mesh, spin-polarised): 2 s each on 32 vCPUs (Intel Xeon).", "Together these used 984 vCPU-hours."]}}